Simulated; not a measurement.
{"formula": "MgPtSn2", "space_group": "Cmcm", "property": "Mössbauer parameters", "of": {"nucleus": "119Sn"}, "method": {"name": "r²SCAN", "program": "dft", "known_error": "In our tests its isomer shifts missed 27 measured ones by 0.12 mm/s on average, and its splittings were typically a quarter off, and too large for tin(II)."}, "notes": ["The parameters are for atoms at rest. Velocities are for the γ ray of 23.87 keV. The splitting has the sign of eQVzz, for the excited level's tabulated quadrupole moment Q of −132 mb (Stone, IAEA, INDC(NDS)-0833, 2021).", "The isomer shift is against CaSnO₃ or SnO₂, from the density at the nucleus by a straight line that is fitted to the measured shifts of 27 sites. How well it ranks similar crystals hasn't been tested.", "Spin–orbit coupling is left out, which can move the gradients at and beside Pt and Sn. In our tests it moved some heavy elements' by next to nothing, and Bi's in Bi₂Se₃ by over half.", "The remaining notes are on the crystal's structure and ground state.", "r²SCAN puts grey tin, the reference for Sn, about 0.1 eV per atom too far below white tin, the metal (against the real difference in Mehl et al., arXiv:2010.07168). So a metal's formation energy can be about 0.1 eV too high for each Sn atom, as our fit to measured intermetallics also finds, with a wide scatter. That changes its energy above the hull only where elemental Sn is a competing phase."], "caution": "The crystal's structure or ground state is in some doubt; see the notes after the results.", "values": {"sites": {"Sn": {"isomer_shift_mm_per_s": 2.06, "quadrupole_splitting_mm_per_s": -0.53, "Vzz_1e21_V_per_m2": 6.39, "asymmetry": 0.12, "Vzz_axis": "at 83° to its shortest bond (to Pt)"}}}, "structure": {"cell": {"a": 4.171, "b": 9.95, "c": 8.256}, "sites": [["Mg", "4c", 0, 0.0701, 0.25], ["Pt", "4c", 0, 0.7821, 0.25], ["Sn", "8f", 0, 0.3593, 0.0473]], "relaxed_in": "r²SCAN", "starting_structure": "a guess, made by putting other elements into a known structure and scaling its cell"}, "ground_state": {"method": "r²SCAN", "program": "dft", "energy_above_hull_meV_per_atom": 138, "magnetic_order": "none"}, "notes_on_the_results": {"notes": ["By Löwdin's projections, Sn's valence shell holds 1.53 s and 2.95 p electrons, of which the p orbital along the axis of Vzz holds 0.88 electrons, and the two across it 1.03 each on average. These counts move charge from anions to cations, so they compare only between sites with like neighbours, and to about 0.03 electron. In our tests an imbalance of under 0.2 electron followed the gradient poorly. In a few test crystals an s electron was worth about +3.6 mm/s of shift, and a p electron −0.4.", "The remaining notes are on the crystal's structure and ground state.", "The crystal's relaxation moved far from the starting structure."]}, "run_times": {"this_property": ["r²SCAN single point with electric field gradients, 2 runs (8 atoms): 12 s (1,080 k-points) and 18 s (2,520 k-points) on 16 vCPUs (AMD EPYC).", "r²SCAN single point (8 atoms, 576 k-points): 36 s on 4 vCPUs (AMD EPYC).", "Together these used 10 vCPU-minutes."]}}